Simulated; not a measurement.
{"formula": "In5Sn6", "space_group": "C2/m", "property": "electric field gradients and quadrupole couplings", "method": {"name": "r²SCAN", "program": "dft", "known_error": "In our tests on 74 crystals, 83 quadrupole couplings of various elements lay typically 10% from the measured ones, and within 25% four times in five, though small ones can be far off."}, "notes": ["The gradients are for atoms at rest. Vzz is the tensor's principal value of largest size. A coupling is the size of eQVzz/h, for the isotope's tabulated quadrupole moment Q (Stone, IAEA, INDC(NDS)-0833, 2021). A site's number counts its element's sites in the structure's order.", "Spin–orbit coupling is left out, which can move the gradients at and beside In and Sn. In our tests it moved some heavy elements' by next to nothing, and Bi's in Bi₂Se₃ by over half.", "The remaining notes are on the crystal's structure and ground state.", "r²SCAN puts grey tin, the reference for Sn, about 0.1 eV per atom too far below white tin, the metal (against the real difference in Mehl et al., arXiv:2010.07168). So a metal's formation energy can be about 0.1 eV too high for each Sn atom, as our fit to measured intermetallics also finds, with a wide scatter. That changes its energy above the hull only where elemental Sn is a competing phase."], "caution": "Some of these results are doubtful; see the notes after them.", "structure": {"cell": {"a": 6.512, "b": 11.473, "c": 8.499, "beta": 104.88}, "sites": [["In", "2a", 0, 0, 0], ["In", "4g", 0, 0.2834, 0], ["In", "4h", 0, 0.149, 0.5], ["Sn", "4i", 0.2963, 0, 0.7645], ["Sn", "8j", 0.1854, 0.3637, 0.7157]], "relaxed_in": "r²SCAN", "starting_structure": "a calculated one from the Alexandria database"}, "values": {"sites": {"In1": {"Vzz_1e21_V_per_m2": -5.84, "asymmetry": 0.32, "Vzz_axis": "at 68° to its shortest bond (to Sn)", "isotope": "115In", "quadrupole_coupling_size_MHz": 109, "highest_NQR_line_MHz": 18.0}, "In2": {"Vzz_1e21_V_per_m2": -3.55, "asymmetry": 0.65, "Vzz_axis": "at 33° to its shortest bond (to Sn)", "isotope": "115In", "quadrupole_coupling_size_MHz": 66.3, "highest_NQR_line_MHz": 10.7}, "In3": {"Vzz_1e21_V_per_m2": -5.08, "asymmetry": 0.03, "Vzz_axis": "at 43° to its shortest bond (to Sn)", "isotope": "115In", "quadrupole_coupling_size_MHz": 94.9, "highest_NQR_line_MHz": 15.8}, "Sn1": {"Vzz_1e21_V_per_m2": -5.47, "asymmetry": 0.24}, "Sn2": {"Vzz_1e21_V_per_m2": -3.61, "asymmetry": 0.91}}}, "ground_state": {"method": "r²SCAN", "program": "dft", "energy_above_hull_meV_per_atom": 91, "magnetic_order": "none"}, "notes_on_the_results": {"notes": ["By Löwdin's projections, In1's p orbital along the axis of Vzz holds 0.63 electrons, and the two across it 0.58 each on average; In2's p orbital along the axis of Vzz holds 0.60 electrons, and the two across it 0.57 each on average; In3's p orbital along the axis of Vzz holds 0.65 electrons, and the two across it 0.58 each on average. These counts move charge from anions to cations, so they compare only between sites with like neighbours, and to about 0.03 electron. In our tests an imbalance of under 0.2 electron followed the gradient poorly.", "At Sn1 and Sn2, a coarser mesh of k-points may change the gradient by up to a quarter, or by 0.04 × 10²¹ V/m² where it is small.", "Where the asymmetry is near 1, Vzz's sign and axis say little."]}, "run_times": {"this_property": ["r²SCAN single point with electric field gradients, 2 runs (11 atoms): 18 s (324 k-points) and 24 s (640 k-points) on 16 vCPUs (AMD EPYC).", "r²SCAN single point (11 atoms, 320 k-points): 25 s on 16 vCPUs (AMD EPYC).", "Together these used 18 vCPU-minutes."]}}